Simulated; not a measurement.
{"formula": "LiB6C", "space_group": "Amm2", "property": "band gap under pressure", "method": {"name": "r²SCAN, from cells of slightly less and more volume with the shape and atoms relaxed, at 0 K", "program": "dft", "known_error": "In our tests of r²SCAN on nine mostly stiff crystals without moments, the gap's dE/d ln V was on average 1.0 eV from the measured one and its dE/dP 7 meV per GPa, though a soft crystal's error per GPa can be many times that."}, "notes": ["The remaining notes are on the crystal's structure and ground state.", "The gap in r²SCAN is typically 20 to 30% too narrow, by our tests."], "values": {"gap_slope_with_pressure_meV_per_GPa": -7.3, "gap_slope_with_log_volume_eV": 1.44, "least_direct_gap_slope_with_log_volume_eV": 1.09, "hydrostatic_bulk_modulus_GPa": 198}, "structure": {"cell": {"a": 4.693, "b": 8.987, "c": 5.635}, "sites": [["Li", "4d", 0, 0.206, 0], ["B", "4c", 0.3171, 0, 0.0634], ["B", "4c", 0.3166, 0, 0.578], ["B", "4e", 0.5, 0.1694, 0.158], ["B", "4e", 0.5, 0.169, 0.4829], ["B", "8f", 0.1937, 0.0978, 0.3214], ["C", "4c", 0.146, 0, 0.8194]], "relaxed_in": "r²SCAN", "starting_structure": "a calculated one from the Materials Project"}, "ground_state": {"method": "r²SCAN", "program": "dft", "energy_above_hull_meV_per_atom": 0, "band_gap_eV": 1.51, "magnetic_order": "none"}, "notes_on_the_results": {"notes": ["With 2% less and more volume (steps of 0.02 in ln V), and the shape and atoms relaxed, the pressure changes by +4.09 and −3.81 GPa, which is a bulk modulus of 198 GPa. Each 1% of volume changes a by 0.29%, b by 0.46% and c by 0.25%.", "The r²SCAN gap changes by −29 meV when squeezed and by +29 meV when stretched, so dE/d ln V is 1.44 eV and dE/dP is −7.3 meV per GPa.", "The least direct gap changes by −22 meV when squeezed and by +22 meV when stretched, so its dE/d ln V is 1.09 eV and its dE/dP is −5.5 meV per GPa."]}, "run_times": {"this_property": ["r²SCAN relaxation in a fixed cell, 6 runs (16 atoms, 360 k-points): from 7 s (2 steps) to 14 s (4 steps) on 16 vCPUs (AMD EPYC), summing to 67 s.", "r²SCAN single point with band energies, 3 runs (16 atoms): from 10 s (72 k-points, bands at 58 k-points) to 12 s (96 k-points, bands at 51 k-points) on 4 vCPUs (AMD EPYC), summing to 32 s.", "Together these used 20 vCPU-minutes."]}}